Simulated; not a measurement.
{"formula": "Ba8Cu3In4N5", "space_group": "Immm", "property": "orbital make-up of the electronic states", "method": {"name": "r²SCAN+rVV10, with Löwdin's projections of the states", "program": "our DFT code", "known_error": "In our tests on 61 crystals, our DFT code and VASP agreed within 0.05 eV on a centre and 1 point on a share nine times in ten, but another choice of orbitals often changes a share by 10 to 60% of itself, and typically moves a centre by 0.1 eV, or by 0.3 for an early metal's d and 0.7 for a metal's p."}, "notes": ["Our DFT code projects the states on free atoms' orbitals, made orthogonal by Löwdin's method, and our own script averages over energy, so counts and shares are approximate.", "A shell's centre is the mean energy of the middle 80% of its filled states, over all its element's atoms, and its marks are the means around their 10% and 90% points. Its count includes its share of the bonds, so a formally empty shell has one too.", "What a shell has below the lowest energy that is counted, as in the 2s bands of N, O and F, is left out, so its count can be short.", "Energies are from the Fermi level, and states are counted down to −12 eV, or −17 for Ba 5p and In 5s. A shell may have gaps between its marks, so its centre is a mean and needn't be a level. Weight in a distant band can pull a mark far out, and the centre too.", "Densities of states are of both spins, and are converged to about 5%, except beside narrow peaks and in dips. Those at the Fermi level are averaged over about 0.1 eV, so beside a steep edge they take in its tail.", "The rest of the states lies in shells that aren't named, such as most elements' outer s, or in no orbital, as between the atoms. Most metals' empty p shells aren't projected on, so their neighbours' counts and shares take in part of that weight.", "The empty d shell of Ba is projected on for the shares, and not for the counts.", "The d shell of Ba is wide enough to take in part of the neighbours' states, so its weight at the Fermi level can be too high.", "These states are calculated without spin–orbit coupling, which would split Ba 5p and In 5p."], "values": {"filled_shells": {"Ba 5p": {"electrons_per_atom": 5.9, "centre_eV": -13.5, "lower_mark_eV": -14.7, "upper_mark_eV": -12.5}, "Cu 3d": {"electrons_per_atom": 9.5, "centre_eV": -3.32, "lower_mark_eV": -4.1, "upper_mark_eV": -1.9}, "In 5s": {"electrons_per_atom": 1.4, "centre_eV": -4.94, "lower_mark_eV": -8.4, "upper_mark_eV": -1.9}, "In 5p": {"electrons_per_atom": 2.2, "centre_eV": -2.23, "lower_mark_eV": -6.3, "upper_mark_eV": -0.5}, "N 2p": {"electrons_per_atom": 4.6, "centre_eV": -2.43, "lower_mark_eV": -4.3, "upper_mark_eV": -1.0}}, "states_at_the_fermi_level_per_eV_per_atom": 0.24, "mean_states_per_eV_per_atom_in_ranges_from_the_fermi_level": {"−1.5 to 0 eV": 0.5, "−0.3 to 0 eV": 0.18, "0 to 0.3 eV": 0.28, "0 to 1.5 eV": 0.37}, "shares_at_the_fermi_level_percent": {"In 5p": 41, "Ba 5d": 37, "N 2p": 6, "In 5s": 3, "Cu 3d": 2, "the rest": 11}, "states_at_the_fermi_level_per_eV_per_atom_of_its_element": {"Ba 5d": 0.22, "Cu 3d": 0.038, "In 5s": 0.032, "In 5p": 0.5, "N 2p": 0.06}}, "structure": {"cell": {"a": 3.929, "b": 12.597, "c": 20.079}, "sites": [["Ba", "8l", 0, 0.3433, 0.403], ["Ba", "8l", 0, 0.3552, 0.2082], ["Cu", "2a", 0, 0, 0], ["Cu", "4i", 0, 0, 0.1923], ["In", "4g", 0, 0.3636, 0], ["In", "4i", 0, 0, 0.4196], ["N", "2b", 0, 0.5, 0.5], ["N", "8l", 0, 0.1475, 0.1948]], "relaxed_in": "r²SCAN+rVV10", "starting_structure": "a calculated one from the Open Quantum Materials Database"}, "ground_state": {"method": "r²SCAN+rVV10", "program": "our DFT code", "energy_above_hull_meV_per_atom": 4, "magnetic_order": "none"}, "notes_on_the_results": {"notes": ["Within 1.5 eV of the Fermi level the density of states, per eV and atom and averaged over about 0.1 eV, is highest (1.15) at −1.00 eV. It stays above half of that from −1.53 to −0.83 eV, which reaches beyond those 1.5 eV. Within 1.5 eV of the Fermi level it is lowest (0.14) at −0.30 eV."]}, "run_times": {"this_property": ["Our DFT code, r²SCAN+rVV10 single point with density of states, 2 runs (20 atoms, 10×10×10 k-mesh, 18×18×18 k-mesh for the density of states): 7.0 to 9.0 min each on 16 vCPUs (AMD EPYC).", "Of these, the runs added for the analysis of the shells (methods run: r²SCAN+rVV10) used 1.9 vCPU-hours.", "Of these, the runs added for the analysis of the Fermi level (methods run: r²SCAN+rVV10) used 2.4 vCPU-hours.", "A calculation may also rest on runs that weren't added for it."]}}